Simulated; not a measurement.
{"formula": "Y3ZrO6", "space_group": "R-3", "property": "relaxed structure and formation energy", "method": {"name": "r²SCAN", "program": "dft", "known_error": "On oxides and halides in our tests, it missed measured formation enthalpies by 0.07 eV per atom and volumes by 1% on average. Its competing phases and elements may have used any of our builds. Put on one zero, their energies agreed within 0.13 meV per atom in nine of ten, but about one magnetic run in fifty ended in another state."}, "notes": ["A learned potential took the relaxation's first steps, and DFT finished it. No distortion of lower symmetry was looked for, except any that an order of spins or orbitals brings, so the crystal may be unstable against one.", "The hull is built from a list of measured and predicted phases of these elements, in the same method. Most of those were relaxed by a learned potential and then loosely by DFT, which in a few left the potential's cell as it was.", "In our tests the cohesive energies of 22 transition metals missed by 0.4 eV per atom on average, and a compound carries its elements' errors in proportion.", "A label such as Zr1 counts that element's sites, in the structure's order.", "The formation energy is relative to hcp Y (ferromagnetic in r²SCAN, unlike the real metal; the moments lower that metal by about 40 meV per Y atom), ω-Zr (lower in r²SCAN than its usual form) and O₂ molecules.", "Our list of phases has no other structure of this formula, so none was compared."], "caution": "Some of these results are doubtful; see the notes after them.", "structure": {"cell": {"a": 9.476, "c": 11.17}, "sites": [["Y", "18f", 0.0368, 0.256, 0.2166], ["Zr", "3a", 0, 0, 0], ["Zr", "3b", 0, 0, 0.5], ["O", "18f", 0.0289, 0.2278, 0.4151], ["O", "18f", 0.032, 0.1871, 0.8849]], "relaxed_in": "r²SCAN", "before_relaxation": {"source": "a calculated one from the Alexandria database", "space_group": "R-3", "cell": {"a": 9.556, "c": 11.291}, "sites": [["Y", "18f", 0.0369, 0.2555, 0.2168], ["Zr", "3a", 0, 0, 0], ["Zr", "3b", 0, 0, 0.5], ["O", "18f", 0.0289, 0.2271, 0.4147], ["O", "18f", 0.0321, 0.1876, 0.8847]]}}, "values": {"formation_energy_eV_per_atom": -3.679, "energy_above_hull_meV_per_atom": 88, "cohesive_energy_eV_per_atom": 7.19, "band_gap_eV": 0.19, "gap_is_direct": false, "least_direct_gap_eV": 0.77, "density_g_per_cm3": 5.21, "volume_Å3_per_atom": 14.48, "magnetic_order": "none", "dimensions_of_bonding": 3, "is_polar": false, "nearest_neighbours_Å": {"Zr–O": 2.09, "Y–O": 2.23}, "neighbours": {"Y": "6 O at 2.23 to 2.36 Å", "Zr1": "6 O at 2.09 Å [ZrO₆ octahedron, angles 86 to 94°]", "Zr2": "6 O at 2.25 Å", "O1": "3 Y (1 at 2.23, 1 at 2.28 and 1 at 2.33 Å) and 1 Zr at 2.25 Å", "O2": "1 Zr at 2.09 Å and 3 Y (1 at 2.28, 1 at 2.29 and 1 at 2.36 Å)"}, "shortest_distances_of_other_pairs_Å": {"Y–Zr": 3.32, "Y–Y": 3.38}, "lowest_mixture_of_other_formulas": [{"formula": "Y2O3", "space_group": "Ia-3", "share_of_atoms": 0.583, "formation_energy_eV_per_atom": -3.871, "structure_is_from": "the Materials Project"}, {"formula": "Y4Zr3O12", "space_group": "P-1", "share_of_atoms": 0.317, "formation_energy_eV_per_atom": -3.844, "structure_is_from": "the Materials Project"}, {"formula": "ZrO", "space_group": "P-62m", "share_of_atoms": 0.1, "formation_energy_eV_per_atom": -2.905, "structure_is_by_analogy": true}], "energy_above_that_mixture_meV_per_atom": 88}, "notes_on_the_results": {"notes": ["With a gap as narrow as this crystal's, r²SCAN can put the wrong valley lowest, as it does in Ge.", "Through its 6 O, Y shares edges with 4 Y and 2 Zr, and corners with 4 Y (Y–O–Y 116 to 127°) and 2 Zr. Through its 6 O, each Zr shares edges with 6 Y, and corners with 6 Y.", "No moments survive from a start with parallel spins.", "The band gap is indirect, from the zone-boundary point k = (0, 1, 0.5) to Γ. The least direct gap lies at a point near k = (0.99, −0.79, 0.25). Here k is in the reciprocal axes of the conventional cell.", "In r²SCAN, a gap as narrow as this crystal's is often half the real one, or less."]}, "run_times": {"relaxation_and_ground_state": ["The learned potential PET-MAD, first guess at the structure, which DFT may not use (20 atoms): 12 s on 4 vCPUs (AMD EPYC).", "r²SCAN single point, 3 runs (20 atoms): from 8 s (81 k-points, light settings) to 27 s (128 k-points) on 4 vCPUs, summing to 49 s.", "r²SCAN single point (20 atoms, 81 k-points, spin-polarised, light settings): 6 s on 16 vCPUs (AMD EPYC).", "r²SCAN relaxation (20 atoms, 81 k-points, 6 steps): 9 s on 16 vCPUs (AMD EPYC).", "r²SCAN single point with band energies, 2 runs (20 atoms, 81 k-points): 8 s (bands at 78 k-points) and 12 s (bands at 21 k-points) on 16 vCPUs.", "r²SCAN single point with band energies (20 atoms, 81 k-points, bands at 15 k-points): 11 s on 4 vCPUs (AMD EPYC).", "Together these used 14 vCPU-minutes."]}}